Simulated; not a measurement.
{"formula": "CaZr(SO4)3", "space_group": "R3c", "property": "point defect", "of": {"defect": "Ho on Ca's site"}, "method": {"name": "r²SCAN supercell at one k-point, searched from several starting structures in PBEsol, corrected for its size, and set against HSE06's band edges, with the 4f electrons of Ho held in the core, as many as Ho³⁺ has", "program": "VASP 6.6.1, with our DFT code for the band edges and the permittivity, and pydefect 0.10.1 for the correction", "known_error": "This sort of defect wasn't checked systematically, but donors' levels deeper than 0.1 eV were 0.4 eV from measured ones on average, and anion vacancies' 0.6 eV; any level at which the 4f shell of Ho gains or loses an electron is missing, and so is any charge that needs one; formation energies were 0.5 eV off for Schottky and Frenkel pairs, nearly all in halides, and a like calculation of neutral oxygen vacancies was 0.8 eV off."}, "notes": ["Charges from +1 to −1 were calculated, in a supercell of 102 atoms whose images lie 9.4 Å apart. There, at one mean-value k-point, away from Γ, VASP relaxed ten defect structures with PBEsol, and then, with r²SCAN, the best at each charge that the defect held. A relaxation stops, often at its first step in the second functional, once it is predicted to gain under 4 meV more in the first or 8 meV in the second, and that gain is counted. One that runs out of steps may have up to 50 meV left. The size correction (after Kumagai and Oba) uses a static permittivity of 7.2 to 7.4 by axis.", "Only the nearest neighbours are listed, so longer bonds may be left out.", "The remaining notes are on the crystal's structure and ground state.", "The gap in r²SCAN is typically 20 to 30% too narrow, by our tests."], "caution": "Some of these results are doubtful; see the notes after them.", "values": {"stable_charges": null, "transition_levels": null, "formation_energy_with_fermi_level_at_valence_band_top_eV": null, "formation_energy_with_fermi_level_in_mid_gap_eV": null}, "structure": {"cell": {"a": 8.993, "c": 23.618}, "sites": [["Ca", "6a", 0, 0, -0.0044], ["Zr", "6a", 0, 0, 0.2075], ["S", "18b", 0.0682, 0.3731, 0.2728], ["O", "18b", 0.0283, 0.2073, 0.5582], ["O", "18b", 0.0747, 0.2132, 0.2585], ["O", "18b", 0.0958, 0.4373, 0.6237], ["O", "18b", 0.1906, 0.4527, 0.3218]], "relaxed_in": "r²SCAN", "starting_structure": "a calculated one from the Materials Project"}, "ground_state": {"method": "r²SCAN", "program": "our DFT code", "energy_above_hull_meV_per_atom": 2, "magnetic_order": "none"}, "notes_on_the_results": {"notes": ["The band edges are HSE06's, by our DFT code, 5.9 eV apart. Aligned by the mean electrostatic potential, HSE06's valence-band top lies 0.84 eV below r²SCAN's, and its conduction-band bottom 0.36 eV above r²SCAN's, whose gap is 4.70 eV with the supercell's settings. Unless it is said below, a deep level stays put while those edges move, so its depth changes by that edge's shift.", "The defect's levels aren't settled, since at a charge of 0 a run didn't finish or didn't settle.", "The study goes on without counting those runs of the defect, so none of the numbers below is settled. As the Fermi level rises through the gap, the defect's charge goes from +1 to 0. (+1/0) lies 4.26 eV above the valence-band top and 1.64 eV below the conduction-band bottom: its electron traps itself on a single Zr (one with 6 O neighbours). That comes from the closed shell's own orbital, counted from the band edge, which avoids the self-interaction that spreads such a carrier. This level moves with that edge, so HSE06's shift is no part of its depth.", "At a charge of +1, it has 6 O at 2.19 to 2.22 Å, where Ca had 6 O at 2.29 Å. At a charge of 0 the defect has the trapped electron. 87% of its orbital is on one Zr. The Zr's 6 bonds to O, of 2.05 to 2.12 Å, lengthen by between 0.03 and 0.12 Å.", "Formation energy, not settled: −0.16 eV with the Fermi level in mid-gap (−3.11 eV at the valence-band top and 1.16 eV at the conduction-band bottom), under the conditions of growth that favour the defect most, with chemical potentials, counted from the elements at 0 K, of −8.61 eV for Ho and −6.84 eV for Ca, in equilibrium with elemental S, solid CaSO₄ from the Materials Project, solid Zr(SO₄)₂ from the Materials Project, solid ZrO₂ from the Materials Project and solid Ho₂(SO₄)₃ from the Materials Project. Where the energy is below zero, the defect would form until it had moved the Fermi level. These energies put the crystal 2 meV per atom above its competing phases of other formulas, which is within the functional's error, so it is taken as level with them, which narrows the chemical potentials' range or fixes them.", "At a charge of 0 the defect can capture a hole from the valence-band top, which frees 4.26 eV. Its luminescence isn't settled, since its levels aren't, so these numbers are only for information. The atoms then move, by 2.8 amu^½ Å in mass-weighted distance, and give 1.20 eV to phonons, so the emission peaks at 3.06 eV. Of that relaxation, 0.41 eV is the correction for the cell's size, mostly for the ions' polarisation beyond it. The motion and its forces are only those within the cell. By the forces that set off that motion, the phonons' mean energy is 103 meV, and so the Huang–Rhys factor is 12. That makes the band 0.83 eV wide at half its height in the cold, and 0.84 eV at 300 K. The two states' parabolas cross 2.0 eV up, which is the classical barrier to capture without light. Any error in HSE06's gap passes into these energies.", "At a charge of 0 at least one starting structure didn't settle, or rearranged the whole cell, and is left out. The 4f electrons of Ho are held in the core, so any band edge, level or trapping that they would bring is left out. At a charge of −1 the extra electrons spread widely from each of the search's usual starting structures that settled in PBEsol, whose conduction band lies too low. So four distorted starting structures were relaxed again at a k-point where that band lies 0.05 eV higher. None gave a settled structure with those electrons localised in the gap. A DX centre isn't ruled out."]}, "run_times": {"this_property": ["Our DFT code, r²SCAN single point (34 atoms, 16 k-points): 9 s on 4 vCPUs (AMD EPYC).", "Our DFT code, HSE06 single point (34 atoms, 16 k-points): 2.1 min on 16 vCPUs (Intel Xeon).", "Our DFT code, r²SCAN single point with band energies (34 atoms, 50 k-points, bands at 4 k-points): 22 s on 16 vCPUs (Intel Xeon).", "Our DFT code, r²SCAN DFPT Γ-point phonons, permittivity and Born charges with their ground state (34 atoms, 16 k-points, further k-points of its own for the field's response): 83 s on 16 vCPUs (AMD EPYC).", "pydefect, finite-size charge corrections, 17 runs: 2 to 5 s each on 4 vCPUs (AMD EPYC), summing to 42 s.", "Its runs, timed or not, include those on the perfect crystal, and any on an element, but not those behind its hull of competing phases."]}}